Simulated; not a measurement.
{"formula": "Ba2CuAgAs2", "space_group": "P-6m2", "property": "Bader charges", "method": {"name": "r²SCAN+rVV10, with Bader's analysis of the density", "program": "our DFT code", "known_error": "In our tests on over 100 crystals, our DFT code's and VASP's mean charges of an element differed by 0.01 e in the median, and by about 0.3 e at most, in perchlorates, where our DFT code's match a calculation with all the electrons."}, "notes": ["Sites are numbered by element in the order of the structure's list, and are given only where an element's atoms differ by 0.05 e or more.", "A Bader charge is not an oxidation state: in a salt it's usually smaller, and in an alloy it also counts how the atoms share the space.", "Our own script averages the atoms' charges, and gives any maximum of the density on a bond between two like atoms of a non-metal or metalloid to those atoms."], "caution": "The crystal's structure or ground state is in some doubt; see the notes after the results.", "values": {"mean_charges_e": {"Ba": 1.32, "Cu": -0.06, "Ag": -0.23, "As": -1.17}, "charges_of_unlike_sites_e": {"As1": -1.09, "As2": -1.26}, "mean_basin_volumes_Å3": {"Ba": 26.6, "Cu": 19.3, "Ag": 23.2, "As": 30.5}}, "structure": {"cell": {"a": 4.481, "c": 9.016}, "sites": [["Ba", "2g", 0, 0, 0.2475], ["Cu", "1c", "1/3", "2/3", 0], ["Ag", "1f", "2/3", "1/3", 0.5], ["As", "1d", "1/3", "2/3", 0.5], ["As", "1e", "2/3", "1/3", 0]], "relaxed_in": "r²SCAN+rVV10", "starting_structure": "a calculated one from the Open Quantum Materials Database"}, "ground_state": {"method": "r²SCAN+rVV10", "program": "our DFT code", "energy_above_hull_meV_per_atom": 22, "magnetic_order": "none"}, "notes_on_the_results": {"notes": ["The remaining notes are on the crystal's structure and ground state.", "In r²SCAN+rVV10, a gap as narrow as this crystal's is often half the real one, or less."]}, "run_times": {"this_property": ["Our DFT code, r²SCAN+rVV10 single point with Bader charges (6 atoms, 324 k-points): 22 s on 4 vCPUs (AMD EPYC)."]}}